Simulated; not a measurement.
{"material": "amorphous Ge₃₁Se₆₃Te₆", "nominal_atomic_percent": {"Ge": 31.0, "Se": 63.0, "Te": 6.0}, "how_its_cells_were_made": "A learned potential (a NEP) cooled 6 melts of about 100 atoms (starting temperature 1200 K) at 0.7 K/ps, under 0.3 GPa, and another, PET-MAD, annealed them. VASP, in r²SCAN+rVV10 without spin, then relaxed each glass's atoms and volume at 0 K. The melts were cooled under a load, which was chosen to bring six trial glasses near their measured densities. So fast a quench leaves more disorder than a real glass has, and the composition may really crystallise or unmix.", "cell": "Number 3 of 6. One cell's values scatter about the glass's.", "atoms_in_the_cell": {"Ge": 31, "Se": 63, "Te": 6}, "structure": {"method": "A learned potential's quench, last relaxed in r²SCAN+rVV10 by our DFT code.", "cubic_cell_side_angstrom": 14.677, "positions_angstrom": {"Ge": [[3.15, 14.33, 5.63], [8.46, 3.09, 11.16], [5.71, 7.96, 3.21], [6.58, 14.05, 7.11], [14.19, 9.2, 13.19], [1.89, 8.85, 4.37], [8.54, 8.42, 7.63], [11.73, 13.35, 3.59], [8.46, 2.23, 1.63], [9.34, 11.41, 1.83], [0.53, 12.49, 4.2], [3.42, 11.35, 11.42], [0.97, 12.59, 12.65], [8.11, 9.44, 11.14], [14.53, 1.17, 11.11], [5.8, 1.05, 4.02], [9.74, 5.47, 9.41], [2.82, 2.7, 13.41], [6.52, 12.39, 9.59], [1.51, 6.27, 6.7], [3.46, 3.34, 5.24], [13.76, 5.82, 14.66], [11.25, 7.73, 12.63], [5.92, 10.17, 1.22], [13.16, 5.8, 8.19], [6.42, 2.1, 13.54], [9.4, 8.02, 4.09], [13.11, 7.26, 4.97], [11.85, 2.45, 9.07], [1.92, 3.94, 1.8], [11.2, 2.15, 3.01]], "Se": [[9.67, 1.45, 12.36], [6.94, 0.49, 2.0], [14.01, 14.31, 12.84], [12.59, 13.18, 1.37], [5.45, 3.48, 4.0], [1.02, 2.36, 0.25], [3.37, 7.3, 3.21], [14.6, 5.41, 5.12], [4.22, 4.4, 1.3], [8.79, 5.39, 11.61], [13.0, 11.74, 4.78], [6.43, 7.86, 0.94], [7.55, 1.0, 5.76], [12.8, 8.04, 0.19], [4.32, 11.46, 9.26], [11.91, 5.95, 10.19], [7.98, 12.2, 7.7], [9.45, 12.78, 3.76], [0.75, 5.71, 8.87], [14.29, 8.79, 3.59], [3.2, 13.37, 12.64], [12.55, 9.6, 11.58], [3.48, 1.64, 6.91], [6.15, 0.06, 9.35], [7.56, 3.8, 0.08], [6.11, 2.91, 11.32], [1.08, 13.41, 6.3], [7.4, 6.67, 4.36], [1.33, 7.75, 12.68], [7.85, 0.23, 13.23], [10.78, 12.24, 0.15], [12.04, 0.75, 4.72], [3.63, 4.91, 13.72], [4.86, 12.76, 6.13], [6.25, 8.93, 7.94], [4.44, 1.22, 14.38], [9.81, 9.24, 9.46], [9.22, 3.38, 3.56], [1.09, 11.14, 10.78], [10.48, 1.11, 1.03], [5.93, 10.28, 3.61], [8.7, 6.05, 7.4], [4.23, 9.61, 12.91], [7.42, 11.82, 0.48], [1.54, 2.91, 3.93], [0.74, 14.05, 2.48], [12.63, 3.68, 7.18], [3.67, 5.34, 6.5], [8.97, 8.8, 13.21], [0.78, 6.04, 1.59], [13.02, 3.59, 2.49], [3.74, 10.53, 0.36], [9.44, 3.03, 8.9], [12.08, 4.21, 0.4], [12.53, 7.85, 7.19], [7.54, 11.73, 11.59], [12.77, 2.82, 11.25], [10.03, 9.15, 2.1], [2.38, 11.02, 3.64], [9.47, 9.64, 5.81], [14.53, 0.29, 8.91], [1.88, 8.61, 6.73], [11.15, 6.35, 3.93]], "Te": [[6.17, 7.92, 10.25], [12.05, 14.59, 8.65], [0.38, 11.11, 0.01], [3.44, 14.57, 3.08], [14.63, 5.67, 12.24], [2.18, 2.31, 10.94]]}}, "density": {"method": "The volume that VASP's r²SCAN+rVV10 gave after the learned potential's quench.", "known_error": "It was about 4% under the measured density in 32 chalcogenide glasses and films.", "g_per_cm3": 4.2}, "thermal_conductivity": {"method": "Calculated by the harmonic theory of Allen and Feldman, in r²SCAN+rVV10 without spin, by our plane-wave PAW DFT code. That relaxed the cell's atoms again at its volume, to 0.003 eV/Å, and found its force constants by perturbation theory, at 300 eV and Γ. They were interpolated to 4×4×4 wavevectors, with the long-ranged forces of the Born charges. A mode's diffusivity sums its couplings to the others by the heat flux, and we gave that sum's delta function a Gaussian's standard deviation of 0.4 meV, which is four spacings of the lower half of the modes. The modes have Bose–Einstein statistics, and the structure is frozen at every temperature. Anharmonicity, the long free paths of sound waves, any electrons' heat and a film's interfaces are left out.", "known_error": "It usually reads low, and it failed its check on changes. For about 35 chalcogenide glasses and films at room temperature, it gave a median of about 0.75 of the measured value, and 0.6 to 1.15 for eight in ten. Most bulk selenides read about 0.7, as did Ge₂Sb₂Te₅, the best-measured film, while one laboratory's films and two Te-rich glasses mostly read high. It followed the changes among bulk Ge–Ga–Se glasses, but among like tellurides it did worse than assuming none. Other temperatures are unchecked, and many such glasses soften or crystallise below 600 K.", "cautions": ["Some of these results are doubtful; see the notes after them."], "at_300_k_w_per_m_k": 0.15, "along_x_y_and_z_at_300_k_w_per_m_k": [0.175, 0.145, 0.131], "by_temperature_w_per_m_k": {"100 K": 0.133, "150 K": 0.142, "200 K": 0.147, "250 K": 0.149, "300 K": 0.15, "400 K": 0.152, "500 K": 0.152, "600 K": 0.153}, "notes_on_the_results": {"cautions": ["In this cell, some interpolated modes away from Γ are imaginary, and are left out."]}}, "dielectric_response": {"method": "Perturbation theory in r²SCAN+rVV10 by our DFT code, on one shifted k-point, with the ions' part from the harmonic modes at Γ. One soft mode can dominate that part in a cell.", "known_error": "These weren't checked against measurements, and defect levels in a quenched cell's gap can inflate them. In 99 chalcogenide cells the electronic constant was a median 6% above that of a method in VASP, and the static one 9%.", "electronic_dielectric_constant": 6.56, "static_dielectric_constant": 9.92, "mean_born_charges_e": {"Ge": 2.32, "Se": -1.11, "Te": -0.28}}, "run_times": ["r²SCAN+rVV10 relaxation, perturbation theory with a field and Allen–Feldman sums in our DFT code (100 atoms): 1,155 s on 16 vCPUs (AMD EPYC)."]}